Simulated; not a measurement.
{"formula": "SrCaO2", "space_group": "I4_1/amd", "property": "point defect", "of": {"defect": "Ca on Sr's site"}, "method": {"name": "HSE06 supercell at one k-point, with the atoms held where r²SCAN left them after a search in PBEsol, and corrected for its size", "program": "VASP 6.6.1, with our DFT code for the band gap and the permittivities, and pydefect 0.10.1 for the correction"}, "notes": ["Charges from +2 to −2 were calculated, in a supercell of 64 atoms whose images lie 10.0 Å apart. There, at one mean-value k-point, away from Γ, VASP relaxed 17 defect structures with PBEsol, and then, with r²SCAN, the best at each charge that the defect held. A relaxation stops, often at its first step in the second functional, once it is predicted to gain under 4 meV more in the first or 8 meV in the second, and that gain is counted. One that runs out of steps may have up to 50 meV left. The size correction (after Kumagai and Oba) uses a static permittivity of 16 to 22 by axis.", "An electron that might trap itself beside it wasn't sought.", "The remaining notes are on the crystal's structure and ground state.", "The gap in r²SCAN is typically 20 to 30% too narrow, by our tests."], "caution": "Some of these results are doubtful; see the notes after them.", "values": {"stable_charges": null, "transition_levels": null}, "structure": {"origin_choice": 2, "cell": {"a": 5, "c": 9.926}, "sites": [["Sr", "4a", 0, 0.75, 0.125], ["Ca", "4b", 0, 0.25, 0.375], ["O", "8e", 0, 0.25, 0.1351]], "relaxed_in": "r²SCAN", "starting_structure": "a calculated one from the Alexandria database"}, "ground_state": {"method": "r²SCAN", "program": "our DFT code", "energy_above_hull_meV_per_atom": 35, "magnetic_order": "none"}, "notes_on_the_results": {"notes": ["VASP then ran HSE06 on two of the defect's structures and on the perfect cell, with the atoms held. Those are the states that were stable in r²SCAN or might become so, and the hybrid hasn't tested any other charge. The valence-band top is the perfect cell's highest level, moved by r²SCAN's step from its k-point to the true top, and the gap of 5.0 eV is HSE06's by our DFT code.", "Its levels in HSE06 aren't settled, since the study in r²SCAN, with self-interaction taken out, traps a hole on it, and the hybrid binds it less than that study does, and by under 0.6 eV if at all, on a structure from that study.", "Counting from the valence-band top, the study from r²SCAN's energies, in the same gap, has (+1/0) at 0.44 eV. That study's energy at a charge of +1 isn't plain r²SCAN's, whose self-interaction tends to spread a carrier. The trapped hole's energy is taken from its orbital, as calculated in the same structure without that carrier. Not all of that study's levels are settled.", "These further numbers aren't settled. By HSE06's own states, at +1 and 0, (+1/0) lies 0.05 eV inside the valence band, and the charge is 0 throughout the gap.", "The remaining notes are on the crystal's structure and ground state.", "Another structure of this formula, one from Alexandria in space group R-3m, lies 6 meV per atom below the crystal."], "on_the_method": {"known_error": "This sort of defect wasn't checked systematically, but donors' levels deeper than 0.1 eV were 0.3 eV from measured ones on average, and anion vacancies' 0.5 eV."}}, "run_times": {"this_property": ["Our DFT code, r²SCAN single point (8 atoms, 75 k-points): 4 s on 4 vCPUs (AMD EPYC).", "Our DFT code, HSE06 single point with band energies (8 atoms, 75 k-points, bands at 1 k-point): 17 s on 16 vCPUs (AMD EPYC).", "Our DFT code, r²SCAN single point with band energies (8 atoms, 147 k-points, bands at 4 k-points): 5 s on 4 vCPUs (AMD EPYC).", "Our DFT code, r²SCAN DFPT Γ-point phonons, permittivity and Born charges with their ground state (8 atoms, 75 k-points, further k-points of its own for the field's response): 26 s on 4 vCPUs (AMD EPYC).", "pydefect, finite-size charge corrections, 19 runs: 2 to 5 s each on 4 vCPUs (AMD EPYC), summing to 50 s.", "Its runs, timed or not, include those on the perfect crystal, and the semilocal search for the defect's structures."]}}